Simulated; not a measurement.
{"formula": "PtAuF6", "space_group": "P-1", "property": "Mössbauer parameters", "of": {"nucleus": "197Au"}, "method": {"name": "r²SCAN", "program": "dft", "known_error": "Those of linear gold(I) were 11 to 38% too small, and those of square-planar gold(III) up to 1.9 mm/s off, most of all where the measured one is near zero. These runs use the DFT code's usual PAW data, as the ground state did."}, "notes": ["The hyperfine field rests on the calculated magnetic order, leaves out its orbital and dipolar parts, which can be as large, and isn't given as a value. It has hardly been tested at this nucleus, and may be several times off.", "Spin–orbit coupling is left out, which can move the gradients at and beside Pt and Au. In our tests it moved some heavy elements' by next to nothing, and Bi's in Bi₂Se₃ by over half.", "The gradients are those of the magnetic state, whose order, uneven filling of the orbitals or slight distortion can give a site a gradient or an asymmetry that the structure's symmetry forbids.", "The line was fitted to shifts from −1.47 to +2.45 mm/s, so one outside that range may be further off.", "The remaining notes are on the crystal's structure and ground state.", "r²SCAN can choose the wrong magnetic order, or give one to a crystal that really has none."], "caution": "The crystal's structure or ground state is in some doubt; see the notes after the results.", "structure": {"cell": {"a": 4.901, "b": 5.062, "c": 5.364, "alpha": 92.19, "beta": 108.13, "gamma": 115.92}, "sites": [["Pt", "1a", 0, 0, 0], ["Au", "1g", 0, 0.5, 0.5], ["F", "2i", 0.1529, 0.7579, 0.2193], ["F", "2i", 0.1948, 0.9346, 0.7536], ["F", "2i", 0.3928, 0.3538, 0.2236]], "relaxed_in": "r²SCAN", "starting_structure": "a calculated one from the Open Quantum Materials Database"}, "values": {"sites": {"Au": {"isomer_shift_mm_per_s": null, "quadrupole_splitting_mm_per_s": -3.26, "Vzz_1e21_V_per_m2": -30.4, "asymmetry": 0.25, "Vzz_axis": "at 85° to its shortest bond (to F)", "contact_hyperfine_field_T": null}}}, "ground_state": {"method": "r²SCAN", "program": "dft", "energy_above_hull_meV_per_atom": 8, "magnetic_order": "antiferromagnetic"}, "notes_on_the_results": {"notes": ["The parameters are for atoms at rest. Velocities are for the γ ray of 77.3 keV. The splitting has the sign of eQVzz, for the ground level's tabulated quadrupole moment Q of +547 mb (Stone, IAEA, INDC(NDS)-0833, 2021).", "At Au the isomer shift comes out as −6.69 mm/s.", "At Au the calculation gives a contact hyperfine field of size 143.9 T.", "By Löwdin's projections in the DFT code, Au's d orbitals hold 9.24 electrons, and dxy + dx²−y² − (dxz + dyz)/2 − dz² is −0.59, with z along the axis of Vzz. These counts move charge from anions to cations, so they compare only between sites with like neighbours, and to about 0.03 electron. A positive imbalance makes Vzz more positive, but uneven p orbitals, which aren't counted, often outweigh it.", "The isomer shift is against a source in Pt, from the density at the nucleus by a straight line that is fitted to the measured shifts of 12 sites. It misses those by nearly a fifth of their range, so the shift isn't given as a value.", "The remaining notes are on the crystal's structure and ground state.", "The crystal's relaxation began in space group R-3 with 8 atoms in the primitive cell, and didn't keep that symmetry.", "The crystal lies 8 meV per atom above another structure of this formula, one built by analogy with a form of CuPtF₆, in space group P-1 too but with its atoms arranged differently.", "Without a U, the gap in r²SCAN of a compound with moments on an open d shell can be several times too narrow."]}, "run_times": {"this_property": ["r²SCAN single point with electric field gradients (16 atoms, 256 k-points, spin-polarised): 81 s on 16 vCPUs (Intel Xeon).", "r²SCAN single point (16 atoms, 256 k-points, spin-polarised): 37 s on 16 vCPUs (AMD EPYC).", "Together these used 31 vCPU-minutes."]}}